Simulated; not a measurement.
{"formula": "TaV2W2", "space_group": "R-3m", "property": "orbital make-up of the electronic states", "method": {"name": "r²SCAN, with Löwdin's projections of the states", "program": "our DFT code", "known_error": "In our tests on 61 crystals, our DFT code and VASP agreed within 0.05 eV on a centre and 1 point on a share nine times in ten, but another choice of orbitals often changes a share by 10 to 60% of itself, and typically moves a centre by 0.1 eV, or by 0.3 for an early metal's d and 0.7 for a metal's p."}, "notes": ["Our DFT code projects the states on free atoms' orbitals, made orthogonal by Löwdin's method, and our own script averages over energy, so counts and shares are approximate.", "A shell's centre is the mean energy of the middle 80% of its filled states, over all its element's atoms, and its marks are the means around their 10% and 90% points. Its count includes its share of the bonds, so a formally empty shell has one too.", "Energies are from the Fermi level, and states are counted down to −17 eV. A shell may have gaps between its marks, so its centre is a mean and needn't be a level. Weight in a distant band can pull a mark far out, and the centre too.", "Densities of states are of both spins, and are converged to about 5%, except beside narrow peaks and in dips. Those at the Fermi level are averaged over about 0.1 eV, so beside a steep edge they take in its tail.", "The rest of the states lies in shells that aren't named, such as most elements' outer s, or in no orbital, as between the atoms. Most metals' empty p shells aren't projected on, so their neighbours' counts and shares take in part of that weight.", "These states are calculated without spin–orbit coupling, which would split Ta 5d and W 5d."], "structure": {"cell": {"a": 4.398, "c": 13.694}, "sites": [["Ta", "3a", 0, 0, 0], ["V", "6c", 0, 0, 0.204], ["W", "6c", 0, 0, 0.4038]], "relaxed_in": "r²SCAN", "starting_structure": "a calculated one from the Alexandria database"}, "values": {"filled_shells": {"Ta 5d": {"electrons_per_atom": 4.1, "centre_eV": -2.23, "lower_mark_eV": -4.1, "upper_mark_eV": -0.6}, "V 3d": {"electrons_per_atom": 3.9, "centre_eV": -1.42, "lower_mark_eV": -3.5, "upper_mark_eV": -0.2}, "W 5d": {"electrons_per_atom": 5.1, "centre_eV": -2.17, "lower_mark_eV": -4.0, "upper_mark_eV": -0.6}}, "states_at_the_fermi_level_per_eV_per_atom": 1.05, "mean_states_per_eV_per_atom_in_ranges_from_the_fermi_level": {"−1.5 to 0 eV": 1.37, "−0.3 to 0 eV": 1.19, "0 to 0.3 eV": 0.71, "0 to 1.5 eV": 0.55}, "shares_at_the_fermi_level_percent": {"V 3d": 54, "W 5d": 21, "Ta 5d": 11, "the rest": 14}, "states_at_the_fermi_level_per_eV_per_atom_of_its_element": {"Ta 5d": 0.6, "V 3d": 1.4, "W 5d": 0.54}}, "ground_state": {"method": "r²SCAN", "program": "our DFT code", "energy_above_hull_meV_per_atom": 95, "magnetic_order": "none"}, "notes_on_the_results": {"notes": ["Within 1.5 eV of the Fermi level the density of states, per eV and atom and averaged over about 0.1 eV, is highest (1.63) at −0.75 eV. It stays above half of that from −2.18 to +0.13 eV, which reaches beyond those 1.5 eV. Within 1.5 eV of the Fermi level it is lowest (0.41) at +0.40 eV."]}, "run_times": {"this_property": ["Our DFT code, r²SCAN single point with density of states (5 atoms, 10×10×10 k-mesh, 18×18×18 k-mesh for the density of states): 11 s on 16 vCPUs (AMD EPYC)."]}}